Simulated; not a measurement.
{"formula": "In2SnTe4", "space_group": "I-4", "property": "Seebeck coefficient against doping and temperature", "of": {"carriers": "electrons"}, "method": {"name": "Boltzmann equation at a constant relaxation time, on r²SCAN's bands with spin–orbit coupling and without rVV10", "program": "The DFT code and BoltzTraP2 26.3.1", "known_error": "In our tests on 18 doped crystals with gaps under 1 eV in r²SCAN, it missed 76 measured coefficients by 24 μV/K in the median, and nine in ten by under 100."}, "notes": ["BoltzTraP2 interpolated the bands from 432 k-points that symmetry leaves distinct, and misses further points near the edges by about 1 meV.", "The undoped values hang on the gap, and the coefficient above all on the assumption that electrons and holes have the same relaxation time. At 300 K they hold only for a perfect crystal, since a real one's defects can outnumber so few carriers.", "Each mass is that of one parabolic band with as many electrons and the same conductivity or Seebeck coefficient. Those are of the electrons alone, and count the undoped crystal's own among them.", "The values without an axis are for grains of all orientations side by side.", "While one sign of carrier conducts, the coefficient depends on how the relaxation time changes with energy, and not on its length. The second set of values has scattering in proportion to the density of states, which in doped crystals missed measurements by more, nearly always falling short, and sometimes had the wrong sign.", "Doping only moves the Fermi level in the static crystal's bands, which is crude at 10²¹ per cm³. Phonon drag and polarons are left out, and whether the crystal can be so doped or so heated isn't calculated."], "caution": "Some of these results are doubtful; see the notes after them.", "values": {"net_doping_per_cm3": [1e+18, 1e+19, 1e+20, 1e+21], "seebeck_coefficient_microvolt_per_K": {"300 K": [-352, -165, -46, null], "600 K": [-231, -244, -100, -89], "900 K": [-55, -191, -164, -108]}, "seebeck_coefficient_with_scattering_by_density_of_states_microvolt_per_K": {"300 K": [-311, -126, -20, null], "600 K": [-343, -196, -41, 39], "900 K": [-247, -214, -71, 31]}, "seebeck_coefficient_by_axis_microvolt_per_K": {"a": {"300 K": [-359, -170, -50, null], "600 K": [-124, -249, -108, -98], "900 K": [57, -137, -178, -120]}, "c": {"300 K": [-346, -160, -41, null], "600 K": [-382, -239, -88, -70], "900 K": [-289, -269, -144, -84]}}, "conductivity_over_relaxation_time_1e18_per_ohm_m_s": {"300 K": [0.084, 0.84, 7.4, null], "600 K": [0.14, 0.81, 7.0, 41], "900 K": [0.75, 1.1, 6.2, 38]}, "conductivity_over_relaxation_time_by_axis_1e18_per_ohm_m_s": {"a": {"300 K": [0.062, 0.64, 6.1, null], "600 K": [0.12, 0.63, 5.9, 41], "900 K": [0.77, 0.94, 5.4, 38]}, "c": {"300 K": [0.13, 1.3, 10, null], "600 K": [0.18, 1.2, 9.2, 41], "900 K": [0.73, 1.3, 7.9, 37]}}, "undoped_seebeck_coefficient_microvolt_per_K": {"300 K": -107, "600 K": -44, "900 K": -31}, "undoped_seebeck_coefficient_with_scattering_by_density_of_states_microvolt_per_K": {"300 K": -696, "600 K": -366, "900 K": -249}, "undoped_seebeck_coefficient_by_axis_microvolt_per_K": {"a": {"300 K": 201, "600 K": 124, "900 K": 84}, "c": {"300 K": -725, "600 K": -395, "900 K": -289}}, "undoped_conductivity_over_relaxation_time_1e18_per_ohm_m_s": {"300 K": 0.00061, "600 K": 0.11, "900 K": 0.74}, "undoped_conductivity_over_relaxation_time_by_axis_1e18_per_ohm_m_s": {"a": {"300 K": 0.00061, "600 K": 0.11, "900 K": 0.76}, "c": {"300 K": 0.00061, "600 K": 0.1, "900 K": 0.68}}, "undoped_carriers_of_each_sign_per_cm3": {"300 K": 4500000000000000.0, "600 K": 8.4e+17, "900 K": 6.6e+18}, "fermi_level_above_the_conduction_band_bottom_eV": {"300 K": [-0.04, 0.03, 0.22, null], "600 K": [-0.12, -0.01, 0.2, 0.49], "900 K": [-0.11, -0.06, 0.15, 0.46]}, "conductivity_mass_in_electron_masses": {"300 K": [0.33, 0.33, 0.38, null], "600 K": [0.35, 0.35, 0.4, 0.69], "900 K": [0.39, 0.4, 0.45, 0.74]}, "seebeck_mass_in_electron_masses": {"300 K": [0.33, 0.33, 0.33, null], "600 K": [0.33, 0.34, 0.39, 1.6], "900 K": [0.4, 0.4, 0.51, 1.3]}, "highest_power_factor_over_relaxation_time_1e10_W_per_m_K2_s": {"300 K": 15, "600 K": 32, "900 K": 45}, "doping_at_that_power_factor_per_cm3": {"300 K": 9e+20, "600 K": 1e+21, "900 K": 1e+21}, "seebeck_coefficient_at_that_power_factor_microvolt_per_K": {"300 K": -62, "600 K": -89, "900 K": -108}, "with_a_coefficient_of_at_least_100_microvolt_per_K": {"highest_power_factor_over_relaxation_time_1e10_W_per_m_K2_s": {"300 K": 2.3, "600 K": 6.9}, "doping_at_that_power_factor_per_cm3": {"300 K": 1e+19, "600 K": 1e+20}, "seebeck_coefficient_at_that_power_factor_microvolt_per_K": {"300 K": -138, "600 K": -101}}, "gap_of_these_bands_eV": 0.43}, "structure": {"cell": {"a": 7.308, "c": 9.256}, "sites": [["In", "2a", 0, 0, 0], ["In", "2c", 0, 0.5, 0.25], ["Sn", "2b", 0, 0, 0.5], ["Te", "8g", 0.2224, 0.2401, 0.8422]], "relaxed_in": "r²SCAN+rVV10", "starting_structure": "a calculated one from the Open Quantum Materials Database"}, "ground_state": {"method": "r²SCAN+rVV10", "program": "dft", "energy_above_hull_meV_per_atom": 94, "magnetic_order": "none"}, "notes_on_the_results": {"notes": ["The undoped crystal's own electrons and holes change the coefficient by 10 μV/K or more up to 10¹⁸ per cm³ at 600 K and up to 10¹⁹ at 900 K, and the second set's often at heavier doping and lower temperature too. Those values hang on the gap, and on giving electrons and holes the same relaxation time. r²SCAN usually makes a gap too narrow. HSE06 gives these bands a gap of 0.66 eV.", "The bands have a gap of 0.43 eV, against a gap of 0.47 eV without spin–orbit coupling.", "Within 0.3 eV of their bottom, the conduction bands have minima at the zone-boundary point k = (0, 0, 1) (one valley). Here k is in the reciprocal axes of the conventional cell. Valleys with a barrier of under 15 meV between them count as one.", "A null Seebeck coefficient at one doping is where the Fermi level would lie over 0.5 eV beyond the gap, which wasn't calculated.", "The highest power factor is sought among the dopings of 10¹⁷ to 10²¹ per cm³ that give the coefficient the carriers' own sign, and leave the Fermi level within 0.5 eV of the gap. At 300, 600 and 900 K it is still rising at one of those limits. At 300 and 600 K its coefficient is under 100 μV/K in size, so the carriers' own conduction of heat would leave a poor thermoelectric.", "The remaining notes are on the crystal's structure and ground state.", "The crystal's relaxation moved far from the starting structure.", "In r²SCAN+rVV10, a gap as narrow as this crystal's is often half the real one, or less."]}, "run_times": {"this_property": ["r²SCAN single point, 2 runs (7 atoms): 7 s (4×4×4 k-mesh) and 10 s (144 k-points) on 4 vCPUs (AMD EPYC).", "r²SCAN single point with band energies, 2 runs (7 atoms, 108 k-points): 13 s (bands at 10 k-points) and 25 s (bands at 78 k-points) on 4 vCPUs (AMD EPYC).", "r²SCAN+SOC single point with band energies, 4 runs (7 atoms, 72 k-points): from 12 s (bands at 26 k-points) to 94 s (bands at 258 k-points) on 16 vCPUs (Intel Xeon), summing to 2.9 min.", "BoltzTraP2, band interpolation and Boltzmann transport (7 atoms, 10 bands, 432 irreducible k-points): 13 s on 4 vCPUs (Intel Xeon).", "BoltzTraP2, band interpolation and search for valleys (7 atoms, 10 bands, 432 irreducible k-points): 9 s on 4 vCPUs (Intel Xeon).", "Together these used 52 vCPU-minutes."]}}